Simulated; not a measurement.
{"formula": "BiAuTe", "space_group": "P3m1", "property": "optical response and colour of a metal", "method": {"name": "r²SCAN+rVV10", "program": "dft", "known_error": "In our tests on 21 metals, its reflectance near 633 nm missed the measured one by 4 percentage points in the median, but by 19 to 28 in copper, TiN and AuAl₂, and in an earlier test by 38 in VN."}, "notes": ["The spectrum is that of independent particles, without local fields or spin–orbit coupling. The free electrons' damping isn't calculated, but taken as 0.1 eV. The transitions between bands are smeared by 0.1 eV, and their lifetimes, which would smooth peaks and dips, are left out.", "A reflectance is a flat surface's at normal incidence, and the colour is that of its mirror reflection in daylight. They and ε are means over polarisations. The film is free-standing and has that mean ε, and the sunlight is AM1.5G. The sphere is far smaller than the wavelength, and a value for a range is a mean over photon energy.", "r²SCAN+rVV10 puts the filled d bands of Au too high, so any transitions from them begin too low, in a true metal by some tenths of an eV.", "The lowest plasmon is taken as the first energy at which ε₁ rises through zero with an ε₂ under 2, or under 5 if that zero is sharp. The strongest peak of energy loss can lie far higher. Over 8 eV ε₁ often grazes zero, so the plasmon can be many eV wide, and another zero could have counted. Its energy hasn't been tested against measurement."], "structure": {"cell": {"a": 4.213, "c": 5.228}, "sites": [["Bi", "1a", 0, 0, 0], ["Au", "1b", "1/3", "2/3", 0.2931], ["Te", "1c", "2/3", "1/3", 0.5802]], "relaxed_in": "r²SCAN+rVV10", "starting_structure": "a calculated one from the Alexandria database"}, "values": {"unscreened_plasma_energy_of_free_electrons_eV": 5.34, "polarisation_of_plasmon_and_onset": "none, as they are those of the mean ε", "lowest_plasmon_eV": 11.11, "interband_onset_eV": null, "reflectance_percent": {"450 nm": 80, "550 nm": 81, "633 nm": 82, "650 nm": 82}, "permittivity_at_633_nm": {"ε1": -33, "ε2": 26}, "interband_ε2": {"0.5 eV": 40, "0.75 eV": 98, "1 eV": 138, "1.25 eV": 79, "1.5 eV": 46, "2 eV": 23, "3 eV": 7.4, "5 eV": 3.1}, "plasmonic_quality_−ε1/ε2_at_633_nm": 1.3, "colour_CIELAB": {"L*": 92, "a*": 0, "b*": 1, "C*": 1}, "sunlight_absorbed_by_an_opaque_piece_percent": 20, "daylight_through_a_10_nm_film_percent": 15, "width_of_hyperbolic_range_eV": 0.0, "absorption_of_a_small_sphere_in_water_um2_per_um3": {"400 to 700 nm": 8.1, "700 to 1350 nm": 1.7}, "mean_interband_ε2_from_800_to_2500_nm": 88}, "ground_state": {"method": "r²SCAN+rVV10", "program": "dft", "energy_above_hull_meV_per_atom": 43, "magnetic_order": "none"}, "notes_on_the_results": {"notes": ["The free electrons' plasma energy is 5.34 eV (5.3 across c and 5.4 along c). The mean ε₁ first rises through zero at 0.52 eV, but with an ε₂ of 62 that is too damped to count as a plasmon. The lowest zero that is sharp, or has little loss, is the plasmon at 11.11 eV.", "Up to 8 eV, the mean ε₂ of the transitions between bands has local peaks of 138 at 1.0 eV and 4.1 at 6.9 eV. It is already over 1 at 0.3 eV, the lowest energy that is looked at, so no onset is given. A clear window, in which it stays under 1 just above the plasmon, is looked for only where the plasmon lies under 5 eV.", "At 633 nm, depending on the polarisation, it reflects 81% across c and 83% along c, a contrast of 2 points.", "Between 0.5 and 5 eV, a small sphere of it in water absorbs with its most prominent peak at 4.76 eV, where its cross-section for each volume is 168 μm² per μm³ and ε is −3.3 + 2.3i. The sphere's plasmon needs ε₁ near −3.5 and a small ε₂."]}, "run_times": {"this_property": ["r²SCAN+rVV10 single point with independent-particle optics (3 atoms, 900 k-points, 50 bands, k·p interpolation between the k-points): 48 s on 4 vCPUs (AMD EPYC)."]}}